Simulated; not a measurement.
{"formula": "MnPdAuZn", "space_group": "I-4m2", "property": "electric field gradients and quadrupole couplings", "method": {"name": "r²SCAN", "program": "our DFT code", "known_error": "These runs use our DFT code's usual PAW data, as the ground state did."}, "notes": ["The gradients are for atoms at rest. Vzz is the tensor's principal value of largest size. A coupling is the size of eQVzz/h, for the isotope's tabulated quadrupole moment Q (Stone, IAEA, INDC(NDS)-0833, 2021).", "Spin–orbit coupling is left out, which can move the gradients at and beside Au. In our tests it moved some heavy elements' by next to nothing, and Bi's in Bi₂Se₃ by over half.", "The gradients are those of the magnetic state, whose order, uneven filling of the orbitals or slight distortion can give a site a gradient or an asymmetry that the structure's symmetry forbids. Where it makes a site's atoms differ, the largest is given. An NQR line leaves out the hyperfine field of that order, which would split it.", "The remaining notes are on the crystal's structure and ground state.", "A non-collinear magnetic order, of which none was calculated, may be lower.", "r²SCAN can give a metal moments that are too large, or that the real one lacks, and can choose the wrong order."], "caution": "Some of these results are doubtful; see the notes after them.", "values": {"sites": {"Mn": {"Vzz_1e21_V_per_m2": -1.65, "asymmetry": 0.0, "isotope": "55Mn", "quadrupole_coupling_size_MHz": 13.2, "highest_NQR_line_MHz": 3.95}, "Pd": {"Vzz_1e21_V_per_m2": 0.84, "asymmetry": 0.0, "isotope": "105Pd", "quadrupole_coupling_size_MHz": 13.3, "highest_NQR_line_MHz": 4.0}, "Au": {"Vzz_1e21_V_per_m2": 4.41, "asymmetry": 0.0, "Vzz_axis": "along c", "isotope": "197Au", "quadrupole_coupling_size_MHz": 58.4, "highest_NQR_line_MHz": 29.2}, "Zn": {"Vzz_1e21_V_per_m2": -1.29, "asymmetry": 0.0, "isotope": "67Zn", "quadrupole_coupling_size_MHz": 3.8, "highest_NQR_line_MHz": 1.14}}}, "structure": {"cell": {"a": 4.005, "c": 7.527}, "sites": [["Mn", "2a", 0, 0, 0], ["Pd", "2c", 0, 0.5, 0.25], ["Au", "2d", 0, 0.5, 0.75], ["Zn", "2b", 0, 0, 0.5]], "relaxed_in": "r²SCAN", "starting_structure": "a calculated one from the Alexandria database"}, "ground_state": {"method": "r²SCAN", "program": "our DFT code", "energy_above_hull_meV_per_atom": 64, "magnetic_order": "ferromagnetic", "kind_of_order_is_decided_in_this_method": false}, "notes_on_the_results": {"notes": ["By Löwdin's projections in our DFT code, Au's d orbitals hold 9.70 electrons, and dxy + dx²−y² − (dxz + dyz)/2 − dz² is 0.00, with z along the axis of Vzz. These counts move charge from anions to cations, so they compare only between sites with like neighbours, and to about 0.03 electron. A positive imbalance makes Vzz more positive, but uneven p orbitals, which aren't counted, often outweigh it.", "The gradient at Pd is what is left of large parts that cancel. In our repeats of gradients over 0.3 × 10²¹ V/m² that passed our other checks, our DFT code's and VASP's sizes differed by over a quarter at 3 of 36 sites of Pd.", "The gradient at Au is less sure than the known error says. Those of linear gold(I) were 11 to 38% too small, and those of square-planar gold(III) up to 1.9 mm/s off, most of all where the measured one is near zero.", "At Mn, Pd and Zn, a coarser mesh of k-points may change the gradient by up to a quarter, or by 0.04 × 10²¹ V/m² where it is small.", "The remaining notes are on the crystal's structure and ground state.", "The magnetic order is undecided, since the lowest states are too close to rank with confidence."]}, "run_times": {"this_property": ["Our DFT code, r²SCAN single point with electric field gradients (4 atoms, 18,000 k-points, spin-polarised): 80 s on 16 vCPUs (Intel Xeon).", "Our DFT code, r²SCAN single point with electric field gradients on a coarser k-mesh as a check (4 atoms, 6,400 k-points, spin-polarised): 3.3 min on 4 vCPUs (Intel Xeon).", "Our DFT code, r²SCAN single point (4 atoms, 4,800 k-points, spin-polarised): 55 s on 16 vCPUs (AMD EPYC).", "Together these used 49 vCPU-minutes."]}}